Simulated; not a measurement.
{"formula": "La4O4Se3", "space_group": "Amm2", "property": "Seebeck coefficient against doping and temperature", "of": {"carriers": "electrons"}, "method": {"name": "Boltzmann equation at a constant relaxation time, on HSE06's bands with spin–orbit coupling, as our own script fitted them to its levels and r²SCAN's", "program": "The DFT code and BoltzTraP2 26.3.1"}, "notes": ["BoltzTraP2 interpolated the bands from 644 k-points that symmetry leaves distinct, and misses further points near the edges by about 2 meV.", "Each mass is that of one parabolic band with as many electrons and the same conductivity or Seebeck coefficient.", "While one sign of carrier conducts, the coefficient depends on how the relaxation time changes with energy, and not on its length. The second set of values has scattering in proportion to the density of states, which in doped crystals missed measurements by more, nearly always falling short, and sometimes had the wrong sign.", "Doping only moves the Fermi level in the static crystal's bands, which is crude at 10²¹ per cm³. Phonon drag and polarons are left out, and whether the crystal can be so doped or so heated isn't calculated.", "The remaining notes are on the crystal's structure and ground state.", "The gap in r²SCAN is typically 20 to 30% too narrow, by our tests."], "caution": "Some of these results are doubtful; see the notes after them.", "values": {"net_doping_per_cm3": [1e+18, 1e+19, 1e+20, 1e+21], "seebeck_coefficient_microvolt_per_K": {"300 K": [-461, -269, -119, -40], "600 K": [-581, -385, -206, -71], "900 K": [-646, -449, -259, -93]}, "seebeck_coefficient_with_scattering_by_density_of_states_microvolt_per_K": {"300 K": [-389, -199, -54, -21], "600 K": [-493, -298, -126, -58], "900 K": [-566, -369, -188, -84]}, "seebeck_coefficient_by_axis_microvolt_per_K": {"a": {"300 K": [-463, -271, -121, -40], "600 K": [-585, -389, -209, -72], "900 K": [-650, -453, -262, -94]}, "b": {"300 K": [-444, -252, -98, -2], "600 K": [-544, -348, -166, -10], "900 K": [-595, -397, -205, -23]}, "c": {"300 K": [-428, -234, -63, 32], "600 K": [-499, -301, -107, 65], "900 K": [-538, -340, -142, 52]}}, "conductivity_over_relaxation_time_1e18_per_ohm_m_s": {"300 K": [0.097, 0.96, 8.9, 71], "600 K": [0.087, 0.86, 8.3, 69], "900 K": [0.08, 0.79, 7.7, 67]}, "conductivity_over_relaxation_time_by_axis_1e18_per_ohm_m_s": {"a": {"300 K": [0.26, 2.6, 25, 210], "600 K": [0.24, 2.4, 23, 200], "900 K": [0.23, 2.3, 22, 200]}, "b": {"300 K": [0.016, 0.15, 1.2, 4.7], "600 K": [0.011, 0.11, 0.97, 4.1], "900 K": [0.0085, 0.084, 0.76, 3.6]}, "c": {"300 K": [0.01, 0.1, 0.67, 0.36], "600 K": [0.006, 0.058, 0.42, 0.41], "900 K": [0.0035, 0.034, 0.27, 0.43]}}, "fermi_level_above_the_conduction_band_bottom_eV": {"300 K": [-0.07, -0.01, 0.09, 0.31], "600 K": [-0.21, -0.09, 0.05, 0.3], "900 K": [-0.37, -0.19, 0.0, 0.29]}, "conductivity_mass_in_electron_masses": {"300 K": [0.29, 0.29, 0.32, 0.4], "600 K": [0.32, 0.33, 0.34, 0.41], "900 K": [0.35, 0.35, 0.36, 0.42]}, "seebeck_mass_in_electron_masses": {"300 K": [0.77, 0.79, 0.96, 1.3], "600 K": [0.99, 1.0, 1.1, 1.2], "900 K": [1.1, 1.1, 1.1, 1.1]}, "highest_power_factor_over_relaxation_time_1e10_W_per_m_K2_s": {"300 K": 15, "600 K": 44, "900 K": 71}, "doping_at_that_power_factor_per_cm3": {"300 K": 3e+20, "600 K": 4e+20, "900 K": 4e+20}, "seebeck_coefficient_at_that_power_factor_microvolt_per_K": {"300 K": -76, "600 K": -123, "900 K": -148}, "with_a_coefficient_of_at_least_100_microvolt_per_K": {"highest_power_factor_over_relaxation_time_1e10_W_per_m_K2_s": {"300 K": 13}, "doping_at_that_power_factor_per_cm3": {"300 K": 2e+20}, "seebeck_coefficient_at_that_power_factor_microvolt_per_K": {"300 K": -101}}, "gap_of_these_bands_eV": 2.25}, "structure": {"cell": {"a": 8.57, "b": 4.107, "c": 13.242}, "sites": [["La", "2a", 0, 0, 0], ["La", "2b", 0.5, 0, 0.0174], ["La", "4c", 0.2368, 0, 0.6844], ["O", "2a", 0, 0, 0.5864], ["O", "2b", 0.5, 0, 0.6148], ["O", "4c", 0.2439, 0, 0.0892], ["Se", "2a", 0, 0, 0.3105], ["Se", "4c", 0.3549, 0, 0.3568]], "relaxed_in": "r²SCAN", "starting_structure": "a measured one from the Crystallography Open Database"}, "ground_state": {"method": "r²SCAN", "program": "dft", "energy_above_hull_meV_per_atom": 0, "magnetic_order": "none"}, "notes_on_the_results": {"notes": ["The bands are r²SCAN's, corrected by a fit to HSE06's own levels at 53 k-points. Near the edges the fit misses a point that is left out of it by about 10 meV, on average.", "The bands have a gap of 2.25 eV, against a gap of 1.82 eV in r²SCAN with spin–orbit coupling. HSE06 places f bands only roughly, so these results would be unreliable if the narrow f bands of La lay near a band edge, which this calculation doesn't tell.", "Within 0.3 eV of their bottom, the conduction bands have minima at the zone-boundary point k = (0.5, 0, 0) (one valley). Here k is in the reciprocal axes of the conventional cell. Near the valence band's top the fit misses one of HSE06's own levels by 30 meV. Valleys with a barrier of under 15 meV between them count as one.", "The values without an axis are for grains of all orientations side by side. It can conduct under 5% as well along b and along c as it does at best, so the coefficient there is of little use.", "The highest power factor is sought among the dopings of 10¹⁷ to 10²¹ per cm³ that give the coefficient the carriers' own sign, and leave the Fermi level within 0.5 eV of the gap. At 300 K its coefficient is under 100 μV/K in size, so the carriers' own conduction of heat would leave a poor thermoelectric."], "on_the_method": {"known_error": "In our only tests with gaps over 1 eV in r²SCAN, on three oxides and TiCoSb, whose gaps reach 2.2 eV, it fell short of all 14 measured coefficients, typically by a third."}}, "run_times": {"this_property": ["r²SCAN+SOC single point with band energies, 12 runs (11 atoms, 48 k-points): from 17 s (bands at 4 k-points) to 86 s (bands at 126 k-points) on 16 vCPUs (AMD EPYC), summing to 12 min.", "Gaussian-process model of a hybrid's correction to the bands, 4 runs: 3 to 6 s each on 4 vCPUs (Intel Xeon), summing to 16 s.", "HSE06+SOC single point with band energies, 3 runs (11 atoms, 24 k-points, light settings): from 4.1 min (bands at 12 k-points) to 7.1 min (bands at 18 k-points) on 16 vCPUs (AMD EPYC), summing to 16 min.", "BoltzTraP2, band interpolation and Boltzmann transport (11 atoms, 12 bands, 644 irreducible k-points): 15 s on 4 vCPUs (Intel Xeon).", "BoltzTraP2, band interpolation and search for valleys (11 atoms, 12 bands, 644 irreducible k-points): 12 s on 4 vCPUs (Intel Xeon).", "Together these used 7.4 vCPU-hours."]}}